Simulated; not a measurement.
{"formula": "Na2PdCl6", "space_group": "P2_1/c", "property": "Bader charges", "method": {"name": "r²SCAN, with Bader's analysis of the density", "program": "our DFT code", "known_error": "In our tests on over 100 crystals, our DFT code's and VASP's mean charges of an element differed by 0.01 e in the median, and by about 0.3 e at most, in perchlorates, where our DFT code's match a calculation with all the electrons."}, "notes": ["A Bader charge is not an oxidation state: in a salt it's usually smaller, and in an alloy it also counts how the atoms share the space.", "Our own script averages the atoms' charges, and gives any maximum of the density on a bond between two like atoms of a non-metal or metalloid to those atoms.", "The remaining notes are on the crystal's structure and ground state.", "In our tests on compounds of Rh, Ir, Pd, Pt or Au with oxygen or a halogen, the gap in r²SCAN was typically 30 to 50% narrower than HSE06's, which may itself be too wide."], "structure": {"cell": {"a": 6.515, "b": 6.824, "c": 11.304, "beta": 124.05}, "sites": [["Na", "4e", 0.2872, 0.0885, 0.7593], ["Pd", "2a", 0, 0, 0], ["Cl", "4e", 0.13, 0.0202, 0.2383], ["Cl", "4e", 0.2277, 0.7119, 0.0497], ["Cl", "4e", 0.343, 0.1854, 0.0533]], "relaxed_in": "r²SCAN", "starting_structure": "a calculated one from the Alexandria database"}, "values": {"mean_charges_e": {"Na": 0.9, "Pd": 1.04, "Cl": -0.47}, "mean_basin_volumes_Å3": {"Na": 9.8, "Pd": 12.6, "Cl": 29.3}}, "ground_state": {"method": "r²SCAN", "program": "our DFT code", "energy_above_hull_meV_per_atom": 0, "magnetic_order": "none"}, "run_times": {"this_property": ["Our DFT code, r²SCAN single point with Bader charges (18 atoms, 96 k-points): 22 s on 16 vCPUs (Intel Xeon)."]}}